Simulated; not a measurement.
{"formula": "ScNbRh2Bi2", "space_group": "Pmn2_1", "property": "band gap under pressure", "method": {"name": "r²SCAN, from cells of slightly less and more volume with the shape and atoms relaxed, at 0 K", "program": "dft", "known_error": "In our tests of r²SCAN on nine mostly stiff crystals without moments, the gap's dE/d ln V was on average 1.0 eV from the measured one and its dE/dP 7 meV per GPa, though a soft crystal's error per GPa can be many times that."}, "notes": ["The slopes leave out spin–orbit coupling, which can change them."], "caution": "Some of these results are doubtful; see the notes after them.", "structure": {"cell": {"a": 4.485, "b": 8.958, "c": 6.336}, "sites": [["Sc", "2a", 0, 0.1241, 0], ["Nb", "2a", 0, 0.6238, 0.0224], ["Rh", "2a", 0, 0.3874, 0.28], ["Rh", "2a", 0, 0.8593, 0.2446], ["Bi", "2a", 0, 0.12, 0.4971], ["Bi", "2a", 0, 0.6309, 0.5289]], "relaxed_in": "r²SCAN", "starting_structure": "a calculated one from the Open Quantum Materials Database"}, "values": {"gap_slope_with_pressure_meV_per_GPa": 1.0, "gap_slope_with_log_volume_eV": -0.13, "least_direct_gap_slope_with_log_volume_eV": -1.14, "hydrostatic_bulk_modulus_GPa": 129}, "ground_state": {"method": "r²SCAN", "program": "dft", "energy_above_hull_meV_per_atom": 0, "band_gap_eV": 0.61, "band_gap_with_spin_orbit_eV": 0.57, "magnetic_order": "none"}, "notes_on_the_results": {"notes": ["With 2% less and more volume (steps of 0.02 in ln V), and the shape and atoms relaxed, the pressure changes by +2.70 and −2.45 GPa, which is a bulk modulus of 129 GPa. Each 1% of volume changes a by 0.33%, b by 0.34% and c by 0.33%.", "The r²SCAN gap changes by +3 meV when squeezed and by −2 meV when stretched, so dE/d ln V is −0.13 eV and dE/dP is 1.0 meV per GPa.", "The least direct gap changes by +22 meV when squeezed and by −23 meV when stretched, so its dE/d ln V is −1.14 eV and its dE/dP is 8.9 meV per GPa.", "A slope of under 1 eV in the volume is within the method's error, so even its sign is unsure.", "The remaining notes are on the crystal's structure and ground state.", "Spin–orbit coupling narrows the gap in r²SCAN little, if at all. In our tests on such compounds of Pb, Bi or Po, that gap was typically 20 to 30% narrower than HSE06's, which may itself be too wide."]}, "run_times": {"this_property": ["r²SCAN relaxation in a fixed cell, 6 runs (12 atoms, 144 k-points): from 14 s (1 step) to 32 s (4 steps) on 16 vCPUs (AMD EPYC), summing to 2.6 min.", "r²SCAN single point with band energies, 3 runs (12 atoms, 96 k-points, bands at 37 k-points): 49 to 51 s each on 4 vCPUs (AMD EPYC), summing to 2.5 min.", "Together these used 52 vCPU-minutes."]}}